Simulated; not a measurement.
{"material": "amorphous SiO₂/largely crystalline HfO₂ with an oxide layer of Te, at 10.9×10¹⁴ cations/cm²", "family": "thinner and thicker dipole layers between amorphous silica and largely crystalline hafnia", "design": {"dopant": "Te", "codopant": null, "share": 50, "cations": 12}, "added_cations_1e14_per_cm2": {"Te": 10.88}, "method": "Learned potentials made this structure. NEP89 quenched the two films, and PET-MAD relaxed them, and then, with every mass set to 25 u, melted the middle of the stack at 5000 K, held it at 3200 K for 4.5 ps, cooled it to 1400 K in 9 ps and then to 100 K, and relaxed it. r²SCAN at 500 eV (PAW, Γ point, dipole correction) then relaxed it for up to 12 steps, towards 0.12 eV/Å. Atoms tagged 0 stayed where the potentials put them, and those tagged 2 moved as one body. The undoped stacks' and crystalline oxides' values were calculated beforehand in the DFT code, with the same PAW files. A threshold shift is the vacuum step of a blank, which is the same stack with a layer of HfO₂, less this stack's. The blank's layer has as many cations as this one. What HSE06 adds to the blank is taken from a blank with eight. No cell was tested for whether bonds still join the silica to the hafnia.", "check_against_measurements": "At this dose the method failed its check. With La, Al and Y, mean shifts from the blank were 0.37 V off, where predicting no shift gives 0.29, though the three came out in the measured order. From the stack with no layer, which wasn't the check's zero, they were 0.20 V off. The measured values were interpolated or scaled from other doses, and the other elements and quantities are unchecked at this one. No measured shift was compared for Te.", "limits": "There is no silicon channel, gate metal or fixed charge, and the layer was put at the interface by hand. The potentials have no explicit long-range electrostatics. PET-MAD's energies favour large dipoles more than r²SCAN's do, so it probably exaggerates differences between layers. The slab's free faces can set its gap. The melt's height is fixed by an assumed volume for each oxide, which the added thickness mostly repeats.", "note": "This is one small glass. Its step scatters from glass to glass by 0.6 to 1.2 V, depending on the layer, so only the mean of many is a prediction. A state's shares are as the DFT code divides it among the atoms, and another division would give other shares.", "zero_of_the_shifts": "The blank only adds HfO₂ to HfO₂, which should shift nothing, yet its vacuum step lies 0.41 ± 0.05 V from that of the stack with no layer, for an unknown cause. So the zero of these shifts is unsure by about that much, and those from the blank were mostly more negative than the measured ones.", "threshold_shift_of_all_cells_V": {"mean": -0.941, "standard_error": 0.08, "cells": 128, "mean_from_the_stack_with_no_layer": -0.531}, "r2SCAN": {"vacuum_step_hafnia_less_silica_eV": -0.802, "slab_gap_eV": 2.637, "highest_filled_state_shares": {"O": 0.95, "Si": 0.0, "Hf": 0.05, "Te": 0.0}, "lowest_empty_state_shares": {"O": 0.42, "Si": 0.0, "Hf": 0.02, "Te": 0.57}, "threshold_shift_V": -0.255, "largest_force_left_eV_per_angstrom": 0.092, "dopants": {"Te": {"effective_coordination_number": 3.25, "oxygen_bond_angstrom": 1.92, "share_of_its_oxygens_on_Si": 0.06, "share_of_its_oxygens_on_Hf": 0.67}}, "Si_O_Si_bridges": 47, "oxygens_on_one_Si": 3, "O_O_bonds": 0}, "structure_from_the_learned_potentials": {"cell_angstrom": [10.5, 10.5, 32.0], "elements": "O Si O O Si O O O Si O O O Si Si O O Si O O Si Si Si O O O O O O O Si Si O O Si O Si Si O Si O O O O O O O Si O O Si O Si O Si O Si O O O Si O O O Si O O Si Si O O O O O O Hf O O Hf O Hf O Hf O O Hf O O O O O O Hf O O Hf Hf O O Hf O Hf O O O O O O Hf Hf Hf O Hf O Hf Hf O Hf O O O O Hf O O O Hf Hf O O Hf O O O Hf O O Hf O O O Hf O O O O Te O Te O O O Te Te O Te Te Te O Te Te O O O Te O O O O Te O O O O O O O O O O Te", "tags": "111010011110011110000000011011011100110100001000111110100110100100001011222122221211212122112121111122112111112221121122112212211222121112221221111111111111111111111111111111111111", "positions_angstrom": [[0.648, 8.66, 12.252], [9.821, 9.618, 12.025], [5.976, 6.153, 9.234], [5.727, 4.44, 7.386], [4.217, 8.217, 11.685], [9.86, 3.636, 5.987], [4.069, 10.345, 7.725], [7.763, 6.83, 12.991], [0.746, 1.741, 11.892], [6.821, 3.75, 9.665], [5.585, 7.717, 12.358], [3.89, 1.062, 5.383], [5.192, 7.603, 6.171], [7.203, 2.16, 9.654], [0.906, 4.74, 10.053], [3.25, 5.705, 9.176], [1.647, 5.972, 9.273], [2.062, 2.992, 5.735], [9.553, 6.292, 6.145], [6.739, 4.906, 8.544], [4.602, 10.347, 6.18], [10.162, 10.208, 6.613], [0.714, 2.523, 7.923], [4.682, 3.587, 5.299], [3.867, 2.398, 7.641], [8.569, 9.053, 12.832], [2.285, 1.455, 12.331], [0.279, 1.008, 5.815], [8.734, 2.064, 9.045], [8.514, 8.676, 9.476], [3.622, 2.554, 6.022], [1.388, 7.295, 10.183], [3.664, 9.722, 11.922], [7.181, 8.333, 12.153], [6.201, 0.14, 6.348], [4.479, 6.776, 9.014], [1.42, 7.322, 11.785], [0.638, 1.592, 10.298], [4.22, 1.172, 8.667], [3.38, 1.056, 10.012], [7.399, 4.626, 5.411], [4.439, 8.884, 5.473], [8.222, 4.952, 7.858], [5.248, 6.187, 5.376], [5.852, 1.415, 9.052], [1.017, 6.368, 7.852], [5.783, 4.693, 5.794], [9.318, 7.638, 8.48], [0.748, 5.949, 12.376], [0.13, 4.704, 11.499], [2.967, 7.32, 12.299], [3.584, 0.797, 11.611], [10.255, 0.62, 12.5], [8.778, 4.847, 6.311], [7.609, 7.914, 10.585], [7.301, 9.563, 6.85], [8.658, 9.953, 6.072], [0.396, 3.289, 12.264], [1.659, 0.175, 20.702], [10.303, 7.266, 7.236], [7.386, 1.743, 11.2], [10.142, 0.188, 8.167], [4.367, 7.405, 7.541], [6.478, 0.939, 12.282], [7.586, 9.566, 8.453], [0.325, 8.695, 6.582], [10.347, 1.604, 8.934], [0.586, 2.57, 6.307], [8.005, 4.055, 13.664], [6.732, 8.081, 6.448], [9.498, 9.592, 10.419], [4.289, 7.959, 10.087], [8.754, 9.416, 24.687], [5.254, 6.693, 24.886], [1.755, 8.167, 26.272], [2.875, 6.441, 15.306], [3.496, 1.772, 26.696], [0.001, 0.331, 25.166], [5.247, 4.164, 24.689], [0.001, 5.58, 25.173], [5.738, 8.483, 15.294], [5.256, 8.167, 26.276], [3.587, 0.097, 23.076], [6.776, 1.529, 16.495], [7.002, 0.329, 25.173], [8.752, 0.065, 17.704], [7.0, 1.769, 26.701], [8.602, 8.116, 16.056], [0.004, 9.462, 26.639], [1.752, 6.693, 24.884], [3.45, 1.975, 19.45], [8.638, 9.341, 22.627], [1.751, 1.443, 24.88], [7.056, 0.163, 22.95], [8.748, 2.916, 26.277], [10.157, 9.276, 16.905], [3.886, 8.019, 21.937], [3.736, 4.756, 19.235], [5.228, 9.417, 22.513], [8.475, 5.312, 20.907], [1.748, 2.915, 26.273], [7.007, 9.463, 26.649], [7.029, 5.418, 22.997], [6.823, 2.897, 22.793], [3.504, 7.023, 26.696], [8.878, 2.5, 21.385], [3.586, 5.352, 23.146], [3.155, 1.217, 21.464], [7.762, 9.266, 19.323], [0.014, 1.131, 21.185], [0.0, 1.768, 26.697], [3.502, 5.58, 25.171], [8.753, 6.694, 24.885], [6.694, 2.922, 14.908], [1.897, 4.332, 22.57], [8.751, 1.446, 24.884], [8.641, 4.106, 22.553], [10.134, 2.629, 16.614], [3.506, 9.465, 26.647], [0.005, 7.021, 26.7], [10.498, 2.002, 19.223], [7.063, 6.858, 21.43], [5.259, 9.414, 24.691], [5.252, 1.442, 24.887], [9.012, 7.824, 21.317], [8.755, 8.167, 26.274], [7.001, 5.578, 25.174], [1.061, 0.189, 17.398], [8.62, 10.471, 20.835], [3.501, 0.329, 25.17], [6.992, 4.211, 26.65], [1.758, 9.414, 24.686], [7.873, 3.893, 16.326], [5.248, 2.917, 26.275], [9.674, 8.424, 18.739], [1.273, 2.526, 21.865], [5.234, 4.199, 22.55], [8.742, 4.166, 24.692], [7.006, 7.019, 26.701], [1.748, 4.164, 24.69], [6.975, 1.492, 21.329], [10.494, 4.211, 26.647], [3.497, 4.214, 26.647], [3.646, 3.031, 22.262], [3.927, 7.966, 17.453], [6.922, 7.486, 16.487], [9.428, 5.295, 17.99], [4.461, 9.426, 16.471], [5.132, 0.553, 21.221], [2.086, 5.805, 21.107], [6.864, 0.872, 19.222], [4.76, 3.231, 18.938], [7.397, 5.134, 12.268], [9.05, 4.958, 11.25], [3.828, 4.152, 14.737], [1.168, 2.013, 17.781], [2.581, 5.995, 17.144], [5.818, 3.213, 20.554], [9.547, 6.558, 19.656], [7.956, 1.802, 17.898], [6.94, 8.102, 22.988], [0.302, 9.52, 15.028], [6.346, 8.713, 20.66], [1.603, 8.123, 14.779], [10.211, 0.115, 22.946], [1.296, 4.6, 16.739], [4.644, 2.511, 15.183], [6.504, 8.89, 17.712], [3.62, 6.758, 20.542], [10.473, 4.967, 22.968], [1.05, 7.661, 16.62], [6.483, 9.884, 11.934], [5.561, 4.693, 14.235], [4.931, 1.511, 12.122], [7.703, 7.032, 19.275], [6.986, 1.389, 13.732], [3.967, 4.624, 16.618], [3.062, 9.351, 15.109], [5.251, 5.844, 21.134], [9.706, 4.563, 16.269]]}, "structure_after_r2SCAN": {"cell_angstrom": [10.5, 10.5, 32.0], "elements": "O Si O O Si O O O Si O O O Si Si O O Si O O Si Si Si O O O O O O O Si Si O O Si O Si Si O Si O O O O O O O Si O O Si O Si O Si O Si O O O Si O O O Si O O Si Si O O O O O O Hf O O Hf O Hf O Hf O O Hf O O O O O O Hf O O Hf Hf O O Hf O Hf O O O O O O Hf Hf Hf O Hf O Hf Hf O Hf O O O O Hf O O O Hf Hf O O Hf O O O Hf O O Hf O O O Hf O O O O Te O Te O O O Te Te O Te Te Te O Te Te O O O Te O O O O Te O O O O O O O O O O Te", "tags": "111010011110011110000000011011011100110100001000111110100110100100001011222122221211212122112121111122112111112221121122112212211222121112221221111111111111111111111111111111111111", "positions_angstrom": [[0.666, 8.642, 12.342], [9.851, 9.59, 12.043], [5.977, 6.155, 9.226], [5.727, 4.44, 7.386], [4.22, 8.208, 11.705], [9.86, 3.636, 5.987], [4.069, 10.345, 7.725], [7.774, 6.831, 12.989], [0.748, 1.725, 11.889], [6.822, 3.758, 9.671], [5.598, 7.746, 12.388], [3.89, 1.062, 5.383], [5.192, 7.603, 6.171], [7.193, 2.165, 9.687], [0.884, 4.759, 10.069], [3.237, 5.719, 9.186], [1.634, 5.993, 9.293], [2.062, 2.992, 5.735], [9.553, 6.292, 6.145], [6.739, 4.906, 8.544], [4.602, 10.347, 6.18], [10.162, 10.208, 6.613], [0.714, 2.523, 7.923], [4.682, 3.587, 5.299], [3.867, 2.398, 7.641], [8.597, 9.034, 12.85], [2.279, 1.431, 12.334], [0.279, 1.008, 5.815], [8.732, 2.048, 9.088], [8.522, 8.68, 9.48], [3.622, 2.554, 6.022], [1.381, 7.294, 10.235], [3.674, 9.716, 11.922], [7.191, 8.351, 12.177], [6.201, 0.14, 6.348], [4.479, 6.776, 9.014], [1.435, 7.313, 11.845], [0.644, 1.578, 10.294], [4.22, 1.172, 8.667], [3.4, 1.057, 10.025], [7.399, 4.626, 5.411], [4.439, 8.884, 5.473], [8.222, 4.952, 7.858], [5.248, 6.187, 5.376], [5.852, 1.417, 9.065], [1.017, 6.368, 7.852], [5.783, 4.693, 5.794], [9.318, 7.638, 8.48], [0.768, 5.93, 12.418], [0.141, 4.702, 11.531], [2.985, 7.313, 12.342], [3.588, 0.791, 11.623], [10.259, 0.605, 12.505], [8.778, 4.847, 6.311], [7.585, 7.961, 10.593], [7.301, 9.563, 6.85], [8.658, 9.953, 6.072], [0.406, 3.273, 12.264], [1.812, 0.274, 21.101], [10.303, 7.266, 7.236], [7.349, 1.784, 11.25], [10.142, 0.188, 8.167], [4.367, 7.405, 7.541], [6.469, 0.99, 12.366], [7.586, 9.566, 8.453], [0.325, 8.695, 6.582], [10.347, 1.604, 8.934], [0.586, 2.57, 6.307], [8.063, 4.135, 13.825], [6.732, 8.081, 6.448], [9.544, 9.548, 10.432], [4.298, 7.942, 10.108], [8.904, 9.504, 25.122], [5.405, 6.782, 25.321], [1.905, 8.256, 26.707], [2.908, 6.485, 15.607], [3.646, 1.86, 27.131], [0.151, 0.419, 25.601], [5.398, 4.252, 25.124], [0.151, 5.668, 25.608], [5.889, 8.577, 15.64], [5.407, 8.255, 26.711], [3.745, 0.204, 23.496], [6.995, 1.552, 16.712], [7.152, 0.418, 25.608], [8.916, 0.188, 18.087], [7.15, 1.857, 27.136], [8.712, 8.248, 16.366], [0.155, 9.551, 27.074], [1.902, 6.781, 25.319], [3.599, 2.13, 19.896], [8.784, 9.442, 23.052], [1.901, 1.532, 25.315], [7.211, 0.262, 23.374], [8.899, 3.004, 26.712], [10.276, 9.395, 17.227], [4.027, 8.127, 22.373], [3.93, 4.894, 19.604], [5.374, 9.53, 22.943], [8.626, 5.425, 21.316], [1.899, 3.003, 26.708], [7.158, 9.551, 27.084], [7.181, 5.518, 23.415], [6.972, 2.996, 23.217], [3.654, 7.112, 27.131], [9.048, 2.603, 21.841], [3.733, 5.439, 23.579], [3.303, 1.32, 21.877], [7.898, 9.358, 19.754], [0.168, 1.216, 21.613], [0.151, 1.857, 27.132], [3.652, 5.668, 25.606], [8.904, 6.782, 25.32], [6.834, 2.962, 15.114], [2.049, 4.408, 23.016], [8.901, 1.534, 25.318], [8.796, 4.213, 22.985], [10.297, 2.758, 17.041], [3.657, 9.554, 27.082], [0.156, 7.109, 27.135], [10.621, 2.082, 19.634], [7.199, 6.949, 21.842], [5.41, 9.502, 25.126], [5.402, 1.53, 25.322], [9.132, 7.967, 21.642], [8.906, 8.255, 26.708], [7.152, 5.667, 25.609], [1.195, 0.324, 17.72], [8.741, 10.587, 21.249], [3.652, 0.418, 25.605], [7.142, 4.3, 27.085], [1.908, 9.503, 25.121], [8.042, 3.955, 16.504], [5.399, 3.006, 26.71], [9.769, 8.488, 19.051], [1.429, 2.592, 22.316], [5.378, 4.305, 22.988], [8.893, 4.254, 25.127], [7.156, 7.108, 27.136], [1.899, 4.252, 25.125], [7.13, 1.615, 21.754], [10.644, 4.3, 27.081], [3.648, 4.303, 27.082], [3.803, 3.131, 22.683], [4.04, 8.175, 17.73], [7.056, 7.636, 16.883], [9.336, 5.429, 18.29], [4.55, 9.566, 16.676], [5.299, 0.662, 21.643], [2.248, 5.882, 21.542], [7.0, 0.983, 19.583], [4.917, 3.351, 19.367], [7.429, 5.108, 12.374], [9.048, 4.941, 11.332], [3.946, 4.144, 15.087], [1.288, 2.12, 18.208], [2.737, 6.1, 17.465], [5.976, 3.34, 20.969], [9.648, 6.646, 19.997], [8.033, 1.868, 18.212], [7.101, 8.194, 23.397], [0.424, 9.63, 15.339], [6.475, 8.805, 21.071], [1.664, 8.196, 15.066], [10.356, 0.197, 23.364], [1.387, 4.76, 17.299], [4.795, 2.538, 15.544], [6.681, 9.024, 18.094], [3.741, 6.878, 20.987], [10.626, 5.049, 23.397], [1.152, 7.773, 16.91], [6.514, 9.927, 12.058], [5.636, 4.713, 14.53], [4.91, 1.514, 12.189], [7.807, 7.12, 19.671], [6.952, 1.503, 13.815], [4.083, 4.698, 16.932], [3.186, 9.376, 15.31], [5.371, 5.966, 21.562], [9.824, 4.661, 16.642]]}, "run_times": ["melt and quench of 2 cells with the learned potential PET-MAD, 64 runs (180 atoms): 2,871 to 10,060 s each on 4 vCPUs (AMD EPYC, Intel Xeon).", "r²SCAN relaxation, 128 runs (180 atoms): 181 to 1,734 s each on 16 vCPUs (AMD EPYC, Intel Xeon).", "HSE06 single point, 4 runs (180 atoms): 1,315 to 2,470 s each on 16 vCPUs (Intel Xeon)."]}